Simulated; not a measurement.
{"formula": "CaScAu4Al2", "space_group": "R-3m", "property": "plasma frequency and Fermi velocity", "method": {"name": "r²SCAN", "program": "The DFT code and BoltzTraP2 26.3.1", "known_error": "In our tests on 28 metals, its plasma frequencies missed the measured ones by 13% in the median and were mostly too high, most of all in the magnets Fe and FeSn, at 1.7 and 2.6 times the measured."}, "notes": ["BoltzTraP2 interpolated the bands from 396 irreducible k-points. The sums over the Fermi surface are at 300 K, without spin–orbit coupling. The plasma frequency is Drude's, unscreened. All electrons are taken to have one mean free path λ, which isn't calculated. Correlations that make electrons heavier are left out."], "structure": {"cell": {"a": 4.52, "c": 26.108}, "sites": [["Ca", "3a", 0, 0, 0], ["Sc", "3b", 0, 0, 0.5], ["Au", "6c", 0, 0, 0.1204], ["Au", "6c", 0, 0, 0.3951], ["Al", "6c", 0, 0, 0.241]], "relaxed_in": "r²SCAN", "starting_structure": "a calculated one from the Alexandria database"}, "values": {"plasma_frequency_eV": 5.56, "rms_fermi_velocity_1e5_m_per_s": 7.77, "resistivity_times_mean_free_path_1e-16_ohm_m2": 13.0, "lowest_plasma_frequency_eV": 4.74, "highest_plasma_frequency_eV": 5.93, "resistivity_times_mean_free_path_along_best_axis_1e-16_ohm_m2": 11.6, "resistivity_times_mean_free_path_along_worst_axis_1e-16_ohm_m2": 17.3}, "ground_state": {"method": "r²SCAN", "program": "dft", "energy_above_hull_meV_per_atom": 84, "magnetic_order": "none"}, "notes_on_the_results": {"notes": ["The plasma frequency is 5.93 eV in the ab plane and 4.74 along c, with a root mean square of 5.56. On their own k-mesh, these sums have 0.38 states per eV and atom at the Fermi level.", "The resistivity times λ is 11.6 × 10⁻¹⁶ Ω m² in the ab plane and 17.3 along c, with a harmonic mean of 13.0."]}, "run_times": {"this_property": ["r²SCAN single point with band energies (8 atoms, 338 k-points, bands at 58 k-points): 9 s on 4 vCPUs (Intel Xeon).", "r²SCAN single point with band energies, 4 runs (8 atoms, 338 k-points): from 8 s (bands at 144 k-points) to 14 s (bands at 396 k-points) on 16 vCPUs (AMD EPYC), summing to 46 s.", "BoltzTraP2, band interpolation and Boltzmann transport, 3 runs (8 atoms, 6 bands): from 12 s (58 irreducible k-points) to 15 s (396 irreducible k-points) on 4 vCPUs (Intel Xeon), summing to 41 s.", "Together these used 16 vCPU-minutes."]}}